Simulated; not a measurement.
{"what": "The passage of one Ni atom through graphene with a six-atom hole (one ring) whose 6 rim atoms each carry one F.", "series": ["Metals through graphene with a six-atom hole (one ring) whose 6 rim atoms each carry one F (the metal changes)", "Ni through openings in graphene (the opening changes)"], "method": "Plane-wave PAW DFT in our DFT code, with a smooth cutoff about 570 eV, Gaussian smearing of 0.05 eV, a dipole correction and a search for lower electronic states at each minimum and top. Structures, and every value that names no other method, are from r²SCAN+rVV10 on a shifted 2×2 k-mesh, at its own lattice constant. The values of HSE06+rVV10, rev-vdW-DF2, RPBE are single points at those structures, and not their own minima or saddles. HSE06's rVV10 has our DFT code's own fitted damping. RPBE has no dispersion. Each value under energies includes the change that r²SCAN+rVV10 gave on a shifted 4×4 k-mesh. The periodic cell is neutral, with one guest, and the sheet free-standing, with no substrate, metal film or field. Energies are static, with no zero-point or thermal terms, and with collinear spin and no spin–orbit coupling.", "search": "The learned potential PET-MAD-S 1.6 proposed the structures: it dropped the atom on up to ten spots of each face (or of one, where they're alike) and put it at 16 random places in the sheet, all within 2.3 Å of the defect's middle, and relaxed 3 ways through, of which 1 had its minima relaxed in DFT. The minima and tops given here were then relaxed in r²SCAN+rVV10, with every atom free and the cell fixed, the tops by a climbing elastic band. The atom was also dropped into the widest channel in r²SCAN+rVV10 itself. The path is the lowest over all those hops, which may be joined through copies by symmetry. Hops that looked far lower than the highest weren't climbed. No path was tried on which the atom stays behind in place of one of the sheet's, so a lower route may exist.", "lab_check": "The barriers are unchecked, as we found no measured one for a metal's passage through a known opening. Against related measurements, mostly on supported sheets or bulk crystals, r²SCAN+rVV10 missed two of our marks. Taking a top under the free atom's energy plus 0.3 eV as passable, it gave 4 of 5 reported outcomes (3 of them inferred with DFT's help), but not the only one that was blocked, Au at bilayer silica. For K on graphene it gave a binding 46% (0.46 eV) stronger, and a height just over 7% lower, than those on graphite, against marks of 25% and 7%. It met our marks on 6 bond lengths in graphene's holes (1.2% off on average; 4 are EXAFS fits of N-doped carbon powders) and on adatoms' sites and magnetism (5 of 6 right, but not Co's site).", "known_errors": "The search can miss a lower path or minimum. A second one, with other random starts and twice the effort, moved 5 of 58 random cases' barriers by over 0.1 eV: one down by 0.4 eV (53%), and four up by 8 to 14%. Another learned potential led DFT to a barrier over 0.1 eV lower in 2 of 27 (by 4 to 5%), and to such a deeper minimum in 1 of 28 (by 7% of its binding). Cells about twice as large moved 10 barriers by 0.05 eV on average (1.5% of their mean, but 45% of the smallest), and their binding energies by up to 7%, though the cases that depend most on the k-mesh weren't among them. In 4 cases VASP, on the same structures, differed by up to 0.02 eV in the barrier (at most 8%) and up to 0.13 eV in the binding energy (29% of that one).", "definitions": "A minimum counts if the guest has pulled none of the sheet's atoms from its place and lies within 3.1 Å of the defect's axis, or else only where no other was found. A landing is the lowest such one that an atom dropped from that side relaxed into, which can lie within the sheet, or at which the proposed paths stopped at over 0.5 Å from the middle on that side, if the way from there has the same top. A barrier is the path's top over that landing, so it leaves out the energy to get away again afterwards. The binding energy is the free atom's and the empty sheet's, less that of the deepest minimum that counts, which needn't lie on the path. A height is over the sheet's middle plane, as that lies about the atom. The solid metal is fcc Ni.", "empty_sheet": {"cell": "C66F6", "unstrained_lattice_constant_A": 2.455, "faces_are_alike": true, "widest_straight_channel_radius_to_the_nuclei_A": 1.74, "buckling_A": 0.48, "cell_moment_muB": {"r²SCAN+rVV10": 0.0, "HSE06+rVV10": 0.0, "rev-vdW-DF2": 0.0, "RPBE": 0.0}, "work_function_of_the_upper_face_eV": 4.32, "about": "This is the lowest form that was found from starts near the plain cut. One whose atoms have hopped to other sites could be lower.", "largest_move_as_the_opening_relaxed_A": 0.26}, "free_atom_moment_muB": {"r²SCAN+rVV10": 2.0, "HSE06+rVV10": 2.0, "rev-vdW-DF2": 2.0, "RPBE": 2.0}, "outcome": "A trap lies on the path, out of which the atom has to climb about 3.0 eV in r²SCAN+rVV10, more than the barrier from above.", "energies": {"barrier_from_above_eV": {"r²SCAN+rVV10": 0.96, "HSE06+rVV10": 1.03, "rev-vdW-DF2": 1.18, "RPBE": 1.29}, "binding_energy_eV": {"r²SCAN+rVV10": 1.55, "HSE06+rVV10": 0.92, "rev-vdW-DF2": 1.85, "RPBE": 1.15}, "top_over_the_free_atom_eV": {"r²SCAN+rVV10": -0.59, "HSE06+rVV10": 0.11, "rev-vdW-DF2": -0.67, "RPBE": 0.14}, "deepest_minimum_over_the_solid_metal_eV": {"r²SCAN+rVV10": 3.3}, "top_over_the_solid_metal_eV": {"r²SCAN+rVV10": 4.26}, "deepest_minimum_over_an_adatom_on_the_perfect_sheet_eV": {"r²SCAN+rVV10": -0.36, "HSE06+rVV10": -0.35, "rev-vdW-DF2": -0.34, "RPBE": -0.39}, "top_over_an_adatom_on_the_perfect_sheet_eV": {"r²SCAN+rVV10": 0.6, "HSE06+rVV10": 0.68, "rev-vdW-DF2": 0.84, "RPBE": 0.89}}, "agreement": {"barrier_from_above": "The 4 functionals span 0.33 eV (34% of r²SCAN+rVV10's value), and agree on the sign.", "binding_energy": "The 4 functionals span 0.93 eV (60% of r²SCAN+rVV10's value), and agree on the sign.", "top_over_the_free_atom": "The 4 functionals span 0.81 eV (137% of r²SCAN+rVV10's value), and differ in sign."}, "landing_from_above": {"height_A": 1.67, "nearest_neighbours_A": {"C": [1.81, 2.06, 2.06]}, "guest_hirshfeld_moment_muB": 0.0, "guest_bader_charge_e": 0.48, "largest_move_of_a_sheet_atom_A": 0.2, "cell_moment_muB": {"r²SCAN+rVV10": 0.0, "HSE06+rVV10": 0.0, "rev-vdW-DF2": 0.0, "RPBE": 0.0}, "work_function_of_the_upper_face_eV": 3.8}, "top_of_the_path": {"height_A": 0.92, "nearest_neighbours_A": {"C": [1.84], "F": [1.87, 1.87]}, "guest_hirshfeld_moment_muB": 0.28, "guest_bader_charge_e": 0.81, "largest_move_of_a_sheet_atom_A": 0.69, "cell_moment_muB": {"r²SCAN+rVV10": 0.0, "HSE06+rVV10": 0.0, "rev-vdW-DF2": 0.0, "RPBE": 0.0}, "work_function_of_the_upper_face_eV": 4.02, "energy_of_bending_the_sheet_alone_eV": 2.65}, "lower_minimum_with_an_atom_of_the_sheet_out_of_its_place": {"under_the_deepest_that_counts_eV": 2.08, "height_A": 0.0, "from_the_axis_A": 1.25, "nearest_neighbours_A": {"F": [1.75, 1.75], "C": [1.9, 1.9]}, "sheet_bonds_opened": ["C–F from 1.33 to 2.50 Å", "C–F from 1.33 to 2.50 Å"]}, "path": {"about": "From above to below, in r²SCAN+rVV10, without the finer mesh. Energies count from the landing from above, and the images' include the smearing's entropy.", "steps": [{"minimum_eV": 0.0, "height_A": 1.67, "nearest_neighbours_A": {"C": [1.81, 2.06, 2.06]}}, {"hop": "climbed", "top_eV": 0.96, "images_height_A": [1.67, 1.59, 0.92, 0.23, -0.54, -0.18, 0.0], "images_eV": [0.0, 0.32, 0.96, -0.28, -1.2, -1.54, -2.08], "images_cell_moment_muB": [0.0, 0.0, 0.0, 0.0, 0.0, 0.0, 0.0]}, {"minimum_eV": -2.08, "height_A": 0.0, "nearest_neighbours_A": {"F": [1.75, 1.75], "C": [1.9, 1.9]}}, {"hop": "a copy of another by symmetry", "top_eV": 0.96, "images_height_A": [-0.0, 0.18, 0.54, -0.23, -0.92, -1.59, -1.67], "images_eV": [-2.08, -1.54, -1.2, -0.28, 0.96, 0.32, 0.0], "images_cell_moment_muB": [0.0, 0.0, 0.0, 0.0, 0.0, 0.0, 0.0]}, {"minimum_eV": 0.0, "height_A": -1.67, "nearest_neighbours_A": {"C": [1.81, 2.06, 2.06]}}], "crosses_this_far_from_the_axis_A": 1.2}, "structures": {"about": "Cartesian positions in Å, from r²SCAN+rVV10, of the guest and of 24 of the sheet's atoms about its way.", "cell": [[14.728, 0.0, 0.0], [-7.364, 12.755, 0.0], [0.0, 0.0, 14.0]], "empty": ["C -1.23 3.56 0.01", "C 0.00 2.94 0.24", "C 2.47 -2.84 0.01", "C 2.54 -1.47 0.24", "C 2.54 1.47 -0.24", "C 3.69 0.72 -0.01", "C 1.23 3.56 0.01", "C 2.47 2.84 -0.01", "C 3.69 -0.72 0.01", "C -3.69 0.72 -0.01", "C -2.47 -2.84 0.01", "C -1.23 -3.56 -0.01", "C -3.69 -0.72 0.01", "C -2.54 -1.47 0.24", "C -2.54 1.47 -0.24", "C -2.47 2.84 -0.01", "C 0.00 -2.94 -0.24", "C 1.23 -3.56 -0.01", "F -1.50 -0.87 0.82", "F -1.50 0.87 -0.82", "F 0.00 1.74 0.82", "F 1.50 0.87 -0.82", "F 1.50 -0.87 0.82", "F 0.00 -1.74 -0.82"], "landing_from_above": ["Ni 0.01 -2.79 1.66", "C -1.23 3.55 -0.04", "C 0.00 2.93 0.17", "C 2.48 -2.84 0.11", "C 2.55 -1.46 0.24", "C 2.55 1.47 -0.32", "C 3.70 0.72 -0.07", "C 1.23 3.55 -0.05", "C 2.47 2.84 -0.08", "C 3.70 -0.71 -0.01", "C -3.70 0.72 -0.04", "C -2.48 -2.84 0.13", "C -1.23 -3.55 0.19", "C -3.70 -0.71 0.01", "C -2.55 -1.46 0.27", "C -2.55 1.47 -0.30", "C -2.47 2.84 -0.06", "C 0.00 -2.88 -0.15", "C 1.23 -3.54 0.18", "F -1.48 -0.83 0.79", "F -1.52 0.86 -0.89", "F 0.01 1.72 0.73", "F 1.52 0.87 -0.91", "F 1.49 -0.82 0.77", "F -0.01 -1.83 -1.00"], "top_of_the_path": ["Ni 0.00 -1.16 1.19", "C -1.23 3.55 0.07", "C 0.00 2.96 0.36", "C 2.50 -2.85 0.25", "C 2.68 -1.49 0.43", "C 2.54 1.45 -0.13", "C 3.71 0.71 -0.03", "C 1.23 3.55 0.07", "C 2.47 2.83 0.03", "C 3.74 -0.72 0.00", "C -3.71 0.71 -0.02", "C -2.50 -2.85 0.26", "C -1.24 -3.54 0.36", "C -3.75 -0.72 0.01", "C -2.69 -1.49 0.44", "C -2.54 1.45 -0.13", "C -2.47 2.83 0.03", "C 0.00 -2.83 0.44", "C 1.24 -3.54 0.36", "F -1.83 -0.80 1.30", "F -1.44 0.79 -0.51", "F 0.00 1.82 1.08", "F 1.44 0.79 -0.52", "F 1.83 -0.80 1.28", "F 0.00 -1.71 -0.88"]}, "run_times": ["relaxation with r²SCAN+rVV10 in our DFT code (2 atoms): 4 s on 8 vCPUs (AMD EPYC).", "starting structures, relaxed by the learned potential PET-MAD-S 1.6 (72 atoms): 56 s on 4 vCPUs (AMD EPYC).", "r²SCAN+rVV10 relaxations in our DFT code, with searches for lower electronic states, 20 runs (72 to 73 atoms): 156 to 761 s each on 16 vCPUs (AMD EPYC, Intel Xeon).", "a search for resting places and paths, by the learned potential PET-MAD-S 1.6 (73 atoms): 889 s on 8 vCPUs (AMD EPYC).", "r²SCAN+rVV10 climbing elastic band in our DFT code, with a search for lower electronic states at its top, 3 runs (73 atoms): 1,244 to 3,851 s each on 16 vCPUs (AMD EPYC, Intel Xeon).", "single points in our DFT code, with searches for lower electronic states, by r²SCAN+rVV10, rev-vdW-DF2, RPBE, 4 runs (1 to 73 atoms): 377 to 569 s each on 16 vCPUs (AMD EPYC).", "HSE06+rVV10 single point in our DFT code, started from r²SCAN+rVV10's, with searches for lower electronic states, 3 runs (1 to 73 atoms): 28 to 41 s each on one H200.", "single points in our DFT code, with searches for lower electronic states, by r²SCAN+rVV10 (72 atoms): 344 s on 16 vCPUs (Intel Xeon).", "HSE06+rVV10 single point in our DFT code, started from r²SCAN+rVV10's, with searches for lower electronic states (72 atoms): 44 s on one H100.", "r²SCAN+rVV10 relaxation of the solid metal in our DFT code (1 atoms): 24 s on 8 vCPUs (AMD EPYC)."]}